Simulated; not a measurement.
{"material": "Er on AlSb(001)", "family": "semiconductors under one contact", "design": {"semiconductor": "AlSb", "face": "(001)", "contact": "Er"}, "name": "Er on AlSb(001)", "semiconductor": "AlSb", "semiconductor_face": "(001)", "contact": "Er", "contact_structure": "hcp", "contact_space_group": "P6_3/mmc", "spin": "none, so any magnetic order is left out", "terminating_element": null, "segregated_element": null, "method": "Periodic cells of alternating semiconductor and contact, each with two interfaces and its own orientation of the contact, which takes the strain. The learned potential PET-MAD chose each cell's endings and arrangement. Our DFT code then relaxed all but the semiconductor's middle in r²SCAN (PAW, 480 eV). A barrier joins r²SCAN's Fermi level to the bulk's HSE06 band edges through the electrostatic potential in that middle, with spin–orbit coupling in the valence edge. It and the interface energy are means of the cell's two interfaces. The interface energy is against the bulk semiconductor and the strained contact, whose strain energy is the learned potential's, at the chemical potentials given, which are in the middle of any range that is left free, and against the pure element for any added atoms. That with no reservoir has each cell at the potentials that favour it least, of those that the two crystals allow. A relaxation has settled once its forces are under 0.12 eV/Å and the next step promises under 0.03 eV, or once they are under 0.35 eV/Å and two steps have gained under 0.03 eV.", "check_against_measurements": {"summary": "The calculated electron barriers were compared with 84 published values, for cleanly laid metals and a few silicides on 16 semiconductors, and their difference between two semiconductors under one contact was 0.42 eV off (root mean square), or 0.38 eV without two partly finished cases. Diamond, SiC, GaN and ZnO were then set aside, as their barriers had been 0.6 to 1.2 eV off in separate checks of changing the contact, and on the other eleven it was 0.30 eV off, against 0.58 eV for predicting none, with barriers that were 0.16 eV too low on average, and nearly 0.4 eV on ZnS, ZnTe and CdTe. The difference between two contacts on one III–V crystal was worse than predicting none, and so was that between two nitrides or other such compounds on Si or Ge. On Ge, counting a later comparison, six of the seven contacts that were calculated under 0.35 eV measure 0.49 to 0.60. The ordered alloys, InAs, GaSb, AlSb, AlP, BP, BAs, BeTe, CdSe, the polar faces of CdS, compound contacts on any of these but Si and Ge, hole barriers, interface energies and the effect of changing the face are unchecked.", "properties": {"electron barrier": {"bar": "missed, with an error in a change of 0.42 eV, against a bar of 0.40 and 1.50 for predicting no change, once two partly finished cases are counted", "least_change_taken_as_resolved": "0.45 eV"}}, "failed": {"a barrier's change between two contacts on one III–V crystal": "an error in a change of 0.22 eV, against a bar of 0.40 and 0.17 for predicting no change", "a barrier's change between two nitrides or other such compounds on Si or Ge": "an error in a change of 0.36 eV, against a bar of 0.40 and 0.26 for predicting no change"}}, "known_limit": "Where our DFT code holds a lanthanide's 4f shell in the core, it uses pslibrary's PAW files with an added f projector. That projector was set by agreement with VASP, so a repeat in VASP isn't wholly independent.", "notes": ["the 4f electrons of Er are held in the core, as for a trivalent atom", "every interface is clean and at 0 K; the search lets the outer 3 to 4 Å of each crystal mix, which for a reactive metal can take up most or all of the contact, as that may be only 11 Å thick", "the search is short and can miss the lowest arrangement, and the barriers have no image lowering or band bending", "the k-mesh is shifted to leave out the zone's centre, so states at a band's very edge aren't sampled; a negative barrier means that the Fermi level lies in the band, and its size is rough", "VASP supplied the band edges' small steps from the k-mesh to the true extrema, and the spin–orbit shift", "the learned potential was given Y in place of Er"], "caution": "Some of these results are doubtful; see the notes after them.", "electron_barrier_eV": 0.51, "hole_barrier_eV": 1.06, "hse06_band_gap_eV": 1.57, "interface_energy_J_per_m2": -1.74, "interface_energy_with_no_reservoir_J_per_m2": -1.58, "values_are": "means over the cells", "cells_without_a_result": 0, "barrier_standard_error_eV": 0.1, "barrier_standard_error_is": "from the 0.14 eV by which such a contact's cells usually scatter", "chemical_potentials_against_the_elements_eV": {"Al": -0.27, "Sb": -0.27, "Er": 0.0}, "cells": [{"contact_face": "(0001)", "contact_strains_percent": [-0.4, -4.2], "area_angstrom2": 95.5, "formula": "Al35Er53Sb41", "electron_barrier_eV": 0.48, "hole_barrier_eV": 1.09, "interface_energy_J_per_m2": -1.83, "rough_electron_barriers_at_the_semiconductors_upper_and_lower_faces_from_the_field_in_its_middle_eV": [0.64, 0.33], "k_mesh": [4, 2, 1], "largest_force_eV_per_angstrom": 0.083, "relaxation_settled": true, "thickest_mixed_layer_angstrom": 3.2, "contact_atoms": 53, "contact_atoms_over_3.6_angstrom_from_the_semiconductors": 18, "structure_from_the_learned_potential": {"lattice_angstrom": [[4.37, 4.37, 0.0], [-13.11, 8.74, 0.0], [0.553, 2.221, 40.253]], "species": ["Er", "Er", "Er", "Er", "Er", "Er", "Er", "Er", "Sb", "Sb", "Sb", "Sb", "Sb", "Er", "Er", "Er", "Er", "Er", "Er", "Er", "Er", "Er", "Er", "Al", "Al", "Al", "Al", "Al", "Sb", "Sb", "Sb", "Sb", "Sb", "Al", "Al", "Al", "Al", "Al", "Sb", "Sb", "Sb", "Sb", "Sb", "Al", "Al", "Al", "Al", "Al", "Sb", "Sb", "Sb", "Sb", "Sb", "Al", "Al", "Al", "Al", "Al", "Sb", "Sb", "Sb", "Sb", "Sb", "Al", "Al", "Al", "Al", "Al", "Sb", "Sb", "Sb", "Sb", "Sb", "Al", "Al", "Al", "Al", "Al", "Sb", "Sb", "Sb", "Sb", "Sb", "Al", "Al", "Al", "Al", "Er", "Er", "Er", "Er", "Sb", "Al", "Er", "Er", "Er", "Er", "Er", "Sb", "Sb", "Sb", "Sb", "Sb", "Er", "Er", "Er", "Er", "Er", "Er", "Er", "Er", "Er", "Er", "Er", "Er", "Er", "Er", "Er", "Er", "Er", "Er", "Er", "Er", "Er", "Er", "Er", "Er", "Er", "Er"], "cartesian_positions_angstrom": [[-0.914, 3.094, -15.069], [-5.652, 7.827, -15.056], [-11.493, 9.204, -14.952], [-8.289, 10.366, -14.937], [-8.953, 6.771, -14.867], [2.396, 4.164, -14.882], [-2.301, 8.764, -14.895], [0.027, 6.439, -14.895], [-2.129, 6.605, -12.537], [-6.56, 10.959, -12.421], [-10.879, 10.922, -12.427], [-6.613, 6.513, -12.432], [-2.225, 2.136, -12.438], [-4.319, 4.426, -11.799], [0.004, 4.347, -11.731], [-4.392, 8.733, -11.728], [-0.002, 0.001, -11.699], [-8.743, 8.73, -11.693], [-2.182, 6.551, -9.372], [2.184, 2.18, -9.306], [-6.562, 10.913, -9.304], [-2.185, 2.185, -9.325], [-6.561, 6.55, -9.32], [-4.377, 4.37, -8.822], [-0.002, 4.371, -8.782], [-4.368, 8.723, -8.782], [-0.003, -0.001, -8.756], [-8.751, 8.728, -8.752], [-0.002, 2.19, -6.982], [-8.74, 6.535, -6.982], [-8.742, 10.919, -6.978], [-0.004, 6.566, -7.005], [-4.365, 6.534, -7.001], [-6.555, 10.925, -5.408], [-2.185, 6.555, -5.408], [-6.555, 6.555, -5.408], [2.185, 2.185, -5.408], [-2.185, 2.185, -5.408], [-10.925, 8.74, -3.863], [-6.555, 4.37, -3.863], [-6.555, 8.74, -3.863], [2.185, 4.37, -3.863], [-2.185, 4.37, -3.863], [-4.37, 8.74, -2.318], [0.0, 4.37, -2.318], [-4.37, 4.37, -2.318], [-8.74, 8.74, -2.318], [-8.74, 13.11, -2.318], [-8.74, 6.555, -0.772], [0.0, 6.555, -0.772], [-4.37, 6.555, -0.772], [-8.74, 10.925, -0.772], [0.0, 2.185, -0.772], [-2.185, 6.555, 0.772], [2.185, 2.185, 0.772], [-2.185, 2.185, 0.772], [-6.555, 6.555, 0.772], [-6.555, 10.925, 0.772], [-6.555, 4.37, 2.318], [2.185, 4.37, 2.318], [-2.185, 4.37, 2.318], [-6.555, 8.74, 2.318], [-10.925, 8.74, 2.318], [0.0, 4.37, 3.863], [-8.74, 8.74, 3.863], [-8.74, 13.11, 3.863], [-4.37, 4.37, 3.863], [-4.37, 8.74, 3.863], [0.0, 6.555, 5.408], [-8.74, 10.925, 5.408], [0.0, 2.185, 5.408], [-4.37, 6.555, 5.408], [-8.74, 6.555, 5.408], [2.179, 2.131, 6.889], [-6.555, 6.575, 6.956], [-6.555, 10.825, 6.935], [-2.183, 2.213, 6.96], [-2.188, 6.645, 6.913], [2.258, 4.3, 8.426], [-2.17, 4.479, 8.456], [-10.862, 8.669, 8.48], [-6.548, 4.418, 8.544], [-6.578, 8.706, 8.583], [0.072, 4.518, 9.992], [-8.687, 12.875, 10.125], [-4.297, 4.562, 10.197], [-8.768, 8.651, 10.324], [-6.593, 6.545, 10.818], [-2.108, 6.701, 10.812], [-10.862, 10.849, 10.801], [-6.578, 10.802, 10.888], [-0.812, 2.185, 11.035], [0.892, 6.64, 11.326], [-4.47, 4.502, 13.208], [-0.077, 0.043, 13.217], [-0.105, 4.322, 13.229], [-8.856, 8.67, 13.283], [-4.35, 8.798, 13.402], [-6.552, 6.674, 13.977], [-2.22, 6.535, 13.936], [2.183, 2.242, 13.939], [-6.694, 10.891, 14.039], [-2.461, 2.224, 14.109], [-8.865, 11.095, 16.416], [-4.243, 6.457, 16.412], [-6.518, 8.803, 16.444], [1.84, 4.602, 16.426], [-0.567, 7.221, 16.479], [-1.753, 4.023, 16.484], [0.756, 1.37, 16.546], [-7.583, 5.431, 16.644], [-1.268, 1.89, 19.372], [2.175, 2.807, 19.43], [-3.674, 4.382, 19.407], [-0.21, 5.272, 19.401], [-6.073, 6.773, 19.435], [-2.67, 7.707, 19.395], [-8.605, 9.061, 19.363], [-5.197, 10.122, 19.523], [-11.97, 8.125, 19.48], [1.697, 4.777, 22.397], [0.64, 1.405, 22.379], [-0.71, 7.294, 22.277], [-1.747, 3.847, 22.342], [-7.486, 5.298, 22.306], [-4.063, 6.35, 22.437], [-10.012, 7.725, 22.41], [-6.595, 8.648, 22.376], [-9.001, 11.045, 22.38]]}, "structure_relaxed_in_r2scan": {"lattice_angstrom": [[4.37, 4.37, 0.0], [-13.11, 8.74, 0.0], [0.483, 2.181, 39.738]], "species": ["Er", "Er", "Er", "Er", "Er", "Er", "Er", "Er", "Sb", "Sb", "Sb", "Sb", "Sb", "Er", "Er", "Er", "Er", "Er", "Er", "Er", "Er", "Er", "Er", "Al", "Al", "Al", "Al", "Al", "Sb", "Sb", "Sb", "Sb", "Sb", "Al", "Al", "Al", "Al", "Al", "Sb", "Sb", "Sb", "Sb", "Sb", "Al", "Al", "Al", "Al", "Al", "Sb", "Sb", "Sb", "Sb", "Sb", "Al", "Al", "Al", "Al", "Al", "Sb", "Sb", "Sb", "Sb", "Sb", "Al", "Al", "Al", "Al", "Al", "Sb", "Sb", "Sb", "Sb", "Sb", "Al", "Al", "Al", "Al", "Al", "Sb", "Sb", "Sb", "Sb", "Sb", "Al", "Al", "Al", "Al", "Er", "Er", "Er", "Er", "Sb", "Al", "Er", "Er", "Er", "Er", "Er", "Sb", "Sb", "Sb", "Sb", "Sb", "Er", "Er", "Er", "Er", "Er", "Er", "Er", "Er", "Er", "Er", "Er", "Er", "Er", "Er", "Er", "Er", "Er", "Er", "Er", "Er", "Er", "Er", "Er", "Er", "Er", "Er"], "cartesian_positions_angstrom": [[-0.79, 2.994, -14.943], [-5.715, 7.897, -14.962], [-11.484, 9.143, -14.844], [-8.342, 10.35, -14.842], [-8.96, 6.753, -14.75], [2.391, 4.146, -14.769], [-2.337, 8.77, -14.734], [0.019, 6.39, -14.75], [-2.099, 6.644, -12.41], [-6.585, 10.971, -12.38], [-10.889, 10.91, -12.39], [-6.64, 6.521, -12.396], [-2.245, 2.124, -12.399], [-4.304, 4.473, -11.737], [-0.024, 4.343, -11.684], [-4.407, 8.721, -11.675], [-0.018, 0.018, -11.653], [-8.745, 8.73, -11.653], [-2.189, 6.548, -9.373], [2.177, 2.171, -9.342], [-6.57, 10.907, -9.337], [-2.176, 2.204, -9.351], [-6.566, 6.577, -9.349], [-4.407, 4.377, -8.822], [0.015, 4.382, -8.786], [-4.349, 8.738, -8.771], [-0.013, -0.003, -8.758], [-8.774, 8.729, -8.771], [-0.004, 2.193, -6.979], [-8.739, 6.548, -6.975], [-8.743, 10.918, -6.97], [0.001, 6.57, -6.99], [-4.366, 6.542, -6.99], [-6.555, 10.925, -5.408], [-2.185, 6.555, -5.408], [-6.555, 6.555, -5.408], [2.185, 2.185, -5.408], [-2.185, 2.185, -5.408], [-10.925, 8.74, -3.863], [-6.555, 4.37, -3.863], [-6.555, 8.74, -3.863], [2.185, 4.37, -3.863], [-2.185, 4.37, -3.863], [-4.37, 8.74, -2.318], [0.0, 4.37, -2.318], [-4.37, 4.37, -2.318], [-8.74, 8.74, -2.318], [-8.74, 13.11, -2.318], [-8.74, 6.555, -0.772], [0.0, 6.555, -0.772], [-4.37, 6.555, -0.772], [-8.74, 10.925, -0.772], [0.0, 2.185, -0.772], [-2.185, 6.555, 0.772], [2.185, 2.185, 0.772], [-2.185, 2.185, 0.772], [-6.555, 6.555, 0.772], [-6.555, 10.925, 0.772], [-6.555, 4.37, 2.318], [2.185, 4.37, 2.318], [-2.185, 4.37, 2.318], [-6.555, 8.74, 2.318], [-10.925, 8.74, 2.318], [0.0, 4.37, 3.863], [-8.74, 8.74, 3.863], [-8.74, 13.11, 3.863], [-4.37, 4.37, 3.863], [-4.37, 8.74, 3.863], [0.0, 6.555, 5.408], [-8.74, 10.925, 5.408], [0.0, 2.185, 5.408], [-4.37, 6.555, 5.408], [-8.74, 6.555, 5.408], [2.175, 2.123, 6.921], [-6.548, 6.588, 7.001], [-6.562, 10.784, 6.985], [-2.178, 2.228, 6.983], [-2.177, 6.647, 6.932], [2.255, 4.302, 8.443], [-2.162, 4.5, 8.483], [-10.899, 8.658, 8.493], [-6.54, 4.405, 8.561], [-6.46, 8.685, 8.699], [0.096, 4.581, 10.069], [-8.717, 12.875, 10.196], [-4.298, 4.576, 10.266], [-8.759, 8.686, 10.309], [-6.75, 6.41, 10.877], [-2.129, 6.757, 10.888], [-10.842, 10.812, 10.868], [-6.586, 10.861, 10.939], [-0.777, 2.216, 11.002], [0.964, 6.691, 11.418], [-4.529, 4.527, 13.22], [-0.082, 0.09, 13.23], [-0.125, 4.301, 13.207], [-8.956, 8.617, 13.257], [-4.353, 8.826, 13.385], [-6.568, 6.7, 13.992], [-2.219, 6.511, 13.945], [2.164, 2.285, 13.975], [-6.795, 10.84, 13.982], [-2.495, 2.237, 14.117], [-8.873, 11.13, 16.352], [-4.217, 6.477, 16.353], [-6.45, 8.821, 16.362], [1.828, 4.614, 16.371], [-0.545, 7.201, 16.456], [-1.76, 4.044, 16.416], [0.687, 1.392, 16.509], [-7.516, 5.372, 16.631], [-1.349, 1.875, 19.231], [2.16, 2.737, 19.29], [-3.723, 4.384, 19.283], [-0.236, 5.21, 19.314], [-6.076, 6.787, 19.287], [-2.691, 7.667, 19.264], [-8.626, 8.994, 19.17], [-5.223, 10.109, 19.418], [-12.038, 8.084, 19.37], [1.724, 4.74, 22.125], [0.608, 1.412, 22.049], [-0.689, 7.279, 21.981], [-1.78, 3.862, 22.071], [-7.497, 5.278, 21.991], [-4.074, 6.367, 22.212], [-10.034, 7.73, 22.113], [-6.613, 8.606, 22.101], [-8.994, 10.996, 22.069]]}}, {"contact_face": "(0001)", "contact_strains_percent": [3.5, -0.4], "area_angstrom2": 57.3, "formula": "Al23Er29Sb28", "electron_barrier_eV": 0.54, "hole_barrier_eV": 1.03, "interface_energy_J_per_m2": -1.65, "rough_electron_barriers_at_the_semiconductors_upper_and_lower_faces_from_the_field_in_its_middle_eV": [0.48, 0.59], "k_mesh": [4, 4, 1], "largest_force_eV_per_angstrom": 0.074, "relaxation_settled": true, "thickest_mixed_layer_angstrom": 6.7, "contact_atoms": 29, "contact_atoms_over_3.6_angstrom_from_the_semiconductors": 7, "structure_from_the_learned_potential": {"lattice_angstrom": [[4.37, 4.37, 0.0], [-8.74, 4.37, 0.0], [-4.719, -1.395, 41.586]], "species": ["Er", "Er", "Er", "Er", "Er", "Sb", "Sb", "Er", "Sb", "Er", "Er", "Er", "Er", "Al", "Al", "Al", "Sb", "Sb", "Sb", "Al", "Al", "Al", "Sb", "Sb", "Sb", "Al", "Al", "Al", "Sb", "Sb", "Sb", "Al", "Al", "Al", "Sb", "Sb", "Sb", "Al", "Al", "Al", "Sb", "Sb", "Sb", "Al", "Al", "Al", "Sb", "Sb", "Sb", "Al", "Al", "Al", "Sb", "Sb", "Sb", "Er", "Al", "Al", "Er", "Er", "Er", "Sb", "Sb", "Sb", "Er", "Er", "Er", "Er", "Er", "Sb", "Er", "Er", "Er", "Er", "Er", "Er", "Er", "Er", "Er", "Er"], "cartesian_positions_angstrom": [[0.498, 6.064, -17.93], [-6.248, 4.26, -17.758], [3.058, 3.505, -17.778], [-3.109, 5.382, -16.946], [-0.381, 2.5, -16.564], [1.664, 4.756, -15.28], [-3.544, 8.086, -15.2], [-4.668, 2.732, -14.756], [-1.875, 4.206, -14.388], [-6.115, 6.21, -14.576], [-0.728, 0.928, -12.859], [-3.077, 6.435, -12.5], [0.187, 4.4, -12.229], [-5.22, 4.239, -12.334], [-2.832, 2.966, -12.034], [-6.508, 6.545, -11.648], [-6.673, 4.258, -10.055], [-2.212, 4.713, -10.063], [2.295, 4.423, -10.047], [-4.42, 4.343, -8.538], [0.022, 4.393, -8.553], [4.354, 4.34, -8.391], [-4.378, 6.497, -6.937], [0.003, 2.22, -6.976], [-4.359, 2.18, -6.973], [-2.185, 2.185, -5.408], [-2.185, 6.555, -5.408], [2.185, 2.185, -5.408], [-2.185, 4.37, -3.863], [-6.555, 4.37, -3.863], [2.185, 4.37, -3.863], [-8.74, 4.37, -2.318], [0.0, 4.37, -2.318], [-4.37, 4.37, -2.318], [0.0, 2.185, -0.772], [-4.37, 2.185, -0.772], [-4.37, 6.555, -0.772], [-2.185, 6.555, 0.772], [-6.555, 6.555, 0.772], [-2.185, 2.185, 0.772], [-6.555, 4.37, 2.318], [2.185, 4.37, 2.318], [-2.185, 4.37, 2.318], [0.0, 4.37, 3.863], [-4.37, 4.37, 3.863], [0.0, 0.0, 3.863], [-4.37, 2.185, 5.408], [-4.37, 6.555, 5.408], [0.0, 2.185, 5.408], [-6.509, 6.538, 6.942], [-2.232, 2.11, 6.959], [-2.19, 6.645, 6.928], [-2.086, 4.414, 8.403], [-6.766, 4.379, 8.564], [2.346, 4.318, 8.645], [0.014, 2.258, 9.379], [-4.392, 3.651, 9.502], [0.103, 5.527, 9.863], [-2.243, 4.115, 11.596], [2.164, 4.166, 11.805], [-6.425, 4.215, 11.772], [0.032, 1.984, 12.47], [-4.314, 6.479, 12.654], [-0.134, 6.149, 12.662], [3.787, 4.656, 15.038], [-3.758, 3.979, 14.49], [-0.19, 3.996, 15.101], [-2.21, 6.843, 15.174], [-6.309, 6.003, 15.142], [1.542, 6.279, 16.409], [2.272, 3.664, 18.076], [-7.362, 4.097, 18.162], [-0.656, 5.892, 18.537], [-0.694, 2.426, 18.472], [-3.833, 4.917, 17.689], [-0.289, 0.478, 21.296], [-5.62, 5.844, 20.637], [-2.996, 3.37, 20.78], [0.413, 4.299, 21.461], [-2.088, 6.813, 21.646]]}, "structure_relaxed_in_r2scan": {"lattice_angstrom": [[4.37, 4.37, 0.0], [-8.74, 4.37, 0.0], [-4.555, -1.136, 40.942]], "species": ["Er", "Er", "Er", "Er", "Er", "Sb", "Sb", "Er", "Sb", "Er", "Er", "Er", "Er", "Al", "Al", "Al", "Sb", "Sb", "Sb", "Al", "Al", "Al", "Sb", "Sb", "Sb", "Al", "Al", "Al", "Sb", "Sb", "Sb", "Al", "Al", "Al", "Sb", "Sb", "Sb", "Al", "Al", "Al", "Sb", "Sb", "Sb", "Al", "Al", "Al", "Sb", "Sb", "Sb", "Al", "Al", "Al", "Sb", "Sb", "Sb", "Er", "Al", "Al", "Er", "Er", "Er", "Sb", "Sb", "Sb", "Er", "Er", "Er", "Er", "Er", "Sb", "Er", "Er", "Er", "Er", "Er", "Er", "Er", "Er", "Er", "Er"], "cartesian_positions_angstrom": [[0.522, 6.188, -17.7], [-6.26, 4.387, -17.555], [3.102, 3.553, -17.572], [-3.126, 5.497, -16.945], [-0.345, 2.661, -16.671], [1.69, 4.832, -15.138], [-3.522, 8.124, -15.064], [-4.75, 2.812, -14.74], [-1.916, 4.266, -14.435], [-6.039, 6.248, -14.532], [-0.638, 0.773, -12.638], [-3.053, 6.363, -12.441], [0.213, 4.393, -12.34], [-5.183, 4.198, -12.311], [-2.812, 2.924, -12.16], [-6.395, 6.59, -11.631], [-6.677, 4.267, -10.083], [-2.198, 4.601, -10.099], [2.186, 4.409, -9.996], [-4.41, 4.339, -8.559], [-0.04, 4.368, -8.513], [4.323, 4.338, -8.433], [-4.376, 6.499, -6.95], [-0.0, 2.19, -6.958], [-4.368, 2.183, -6.961], [-2.185, 2.185, -5.408], [-2.185, 6.555, -5.408], [2.185, 2.185, -5.408], [-2.185, 4.37, -3.863], [-6.555, 4.37, -3.863], [2.185, 4.37, -3.863], [-8.74, 4.37, -2.318], [0.0, 4.37, -2.318], [-4.37, 4.37, -2.318], [0.0, 2.185, -0.772], [-4.37, 2.185, -0.772], [-4.37, 6.555, -0.772], [-2.185, 6.555, 0.772], [-6.555, 6.555, 0.772], [-2.185, 2.185, 0.772], [-6.555, 4.37, 2.318], [2.185, 4.37, 2.318], [-2.185, 4.37, 2.318], [0.0, 4.37, 3.863], [-4.37, 4.37, 3.863], [0.0, 0.0, 3.863], [-4.37, 2.185, 5.408], [-4.37, 6.555, 5.408], [0.0, 2.185, 5.408], [-6.507, 6.53, 6.953], [-2.247, 2.084, 6.979], [-2.187, 6.659, 6.982], [-2.066, 4.387, 8.444], [-6.662, 4.407, 8.63], [2.39, 4.292, 8.643], [0.018, 2.264, 9.313], [-4.315, 3.613, 9.651], [0.166, 5.462, 9.824], [-2.096, 4.142, 11.69], [2.179, 4.238, 11.798], [-6.319, 4.216, 11.869], [0.147, 1.99, 12.367], [-4.236, 6.437, 12.635], [-0.058, 6.217, 12.669], [4.092, 4.465, 14.702], [-3.716, 3.93, 14.662], [-0.169, 3.837, 14.956], [-2.138, 6.759, 15.085], [-6.164, 5.954, 15.18], [1.829, 5.93, 15.997], [2.27, 3.646, 18.004], [-7.363, 4.371, 17.914], [-0.384, 6.203, 18.092], [-1.038, 2.747, 18.276], [-3.813, 5.333, 17.894], [-0.494, 0.576, 20.8], [-5.912, 5.875, 20.527], [-3.264, 3.246, 20.709], [0.249, 4.288, 21.008], [-2.34, 6.771, 20.951]]}}], "notes_on_the_results": {"notes": ["in cells 1 and 2 the two interfaces together are rich in the semiconductor's anions, as the search could choose among a face's endings and add atoms; a real contact with fewer to draw on could have another barrier", "in all of its cells the two crystals have mixed, so the interface isn't abrupt: the barrier there is that of the mixed layer found, and not of the contact's own crystal and face, and the interface energy includes the heat of that reaction, as far as this thin cell and short search let it go", "the search could add or remove atoms at the chemical potentials given, as if from a reservoir, and the interface energy includes what that gained; had the two crystals been their only source, with pure elements left over, the same cells would give −1.58 J/m², or less if those elements reacted in turn", "the learned potential has this contact's own cell up to 4% from r²SCAN's, so its choice of cells, and the strain energy that the interface energy rests on, are less sure"]}, "run_times": ["structure search with the learned potential PET-MAD, 2 runs (80 to 129 atoms): 535 to 645 s each on 16 vCPUs (AMD EPYC, Intel Xeon).", "r²SCAN relaxation in our DFT code, 2 runs (80 to 129 atoms): 100 to 193 s each on 16 vCPUs (AMD EPYC).", "r²SCAN single point in our DFT code (129 atoms): 768 s on 16 vCPUs (AMD EPYC).", "r²SCAN single point in our DFT code (80 atoms): 106 s on 16 vCPUs (AMD EPYC)."]}